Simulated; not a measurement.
{"formula": "IrPdZn4", "space_group": "C2/m", "property": "electric field gradients and quadrupole couplings", "method": {"name": "r²SCAN", "program": "our DFT code", "known_error": "These runs use's own PAW data, which differ from the ground state's."}, "notes": ["The gradients are for atoms at rest. Vzz is the tensor's principal value of largest size. A coupling is the size of eQVzz/h, for the isotope's tabulated quadrupole moment Q (Stone, IAEA, INDC(NDS)-0833, 2021). A site's number counts its element's sites in the structure's order.", "Spin–orbit coupling is left out, which can move the gradients at and beside Ir. In our tests it moved some heavy elements' by next to nothing, and Bi's in Bi₂Se₃ by over half."], "caution": "Some of these results are doubtful; see the notes after them.", "values": {"sites": {"Ir": {"Vzz_1e21_V_per_m2": -22.0, "asymmetry": 0.52, "Vzz_axis": "along b (towards a neighbouring Ir)", "isotope": "191Ir", "quadrupole_coupling_size_MHz": 435, "highest_NQR_line_MHz": 227}, "Pd": {"Vzz_1e21_V_per_m2": -4.62, "asymmetry": 0.6, "isotope": "105Pd", "quadrupole_coupling_size_MHz": 73.8, "highest_NQR_line_MHz": 20.8}, "Zn1": {"Vzz_1e21_V_per_m2": -3.73, "asymmetry": 0.48, "isotope": "67Zn", "quadrupole_coupling_size_MHz": 11.0, "highest_NQR_line_MHz": 3.17}, "Zn2": {"Vzz_1e21_V_per_m2": -2.85, "asymmetry": 0.23, "isotope": "67Zn", "quadrupole_coupling_size_MHz": 8.41, "highest_NQR_line_MHz": 2.5}}}, "structure": {"cell": {"a": 8.849, "b": 2.865, "c": 7.168, "beta": 113.9}, "sites": [["Ir", "2a", 0, 0, 0], ["Pd", "2c", 0, 0, 0.5], ["Zn", "4i", 0.3365, 0, 0.1646], ["Zn", "4i", 0.3357, 0, 0.6721]], "relaxed_in": "r²SCAN", "starting_structure": "a calculated one from the Alexandria database"}, "ground_state": {"method": "r²SCAN", "program": "our DFT code", "energy_above_hull_meV_per_atom": 62, "magnetic_order": "none"}, "notes_on_the_results": {"notes": ["By Löwdin's projections in our DFT code, Ir's d orbitals hold 8.59 electrons, and dxy + dx²−y² − (dxz + dyz)/2 − dz² is +0.08, with z along the axis of Vzz. These counts move charge from anions to cations, so they compare only between sites with like neighbours, and to about 0.03 electron. A positive imbalance makes Vzz more positive, but uneven p orbitals, which aren't counted, often outweigh it.", "The gradient at Pd is what is left of large parts that cancel. In our repeats of gradients over 0.3 × 10²¹ V/m² that passed our other checks, our DFT code's and VASP's sizes differed by over a quarter at 3 of 36 sites of Pd.", "The gradient at Ir is less sure than the known error says.", "At Pd, Zn1 and Zn2, a coarser mesh of k-points may change the gradient by up to a quarter, or by 0.04 × 10²¹ V/m² where it is small."]}, "run_times": {"this_property": ["Our DFT code, r²SCAN single point with electric field gradients (6 atoms, 5,070 k-points): 23 s on 16 vCPUs (Intel Xeon).", "Our DFT code, r²SCAN single point with electric field gradients on a coarser k-mesh as a check (6 atoms, 2,304 k-points): 91 s on 4 vCPUs (Intel Xeon).", "Our DFT code, r²SCAN single point (6 atoms, 1,152 k-points): 42 s on 4 vCPUs (AMD EPYC).", "Together these used 15 vCPU-minutes."]}}